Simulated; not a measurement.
{"series": "P on O's site in Al2O3, at each charge, as a scatterer of heat", "what_changes": "the charge", "about": "These values are gathered from the members' own records, and the series may have further members that aren't given here. A pair of members is compared in the methods that have both. The methods disagree on it if two put it in opposite orders, each by more than any stated margin, and it's otherwise too close to tell if one is within that margin. Signs are counted likewise. A percentage is null where the mean size is within the margin. Agreement between methods doesn't show that they're right.", "quantities": [{"quantity": "the thermal resistivity that 1e20 defects per cm³ add at 300 K, in m K/kW", "methods_and_checks": ["Each value is from VASP's force constants in that method, our T-matrix for one defect, and phono3py's Boltzmann equation, with our own sum over the three lowest branches. HSE06 and PBEsol take part of their force constants from r²SCAN, so the three aren't independent. Scattering by free carriers is left out, and for dopants that give them the measured added resistivity is typically four times r²SCAN's. For other impurities r²SCAN's is typically off by a factor of 1.6, either way. Both missed our pass mark of 1.5. Defects nearly always lower the conductivity, so the tally of signs says little here."], "members": [{"member": "a charge of +5", "note": "In r²SCAN the guest has moved 1.3 Å off the site of the O that it replaces, so it isn't a plain substitution, and is more like an interstitial beside a vacancy.", "r²SCAN": 18.1, "HSE06": 18.6, "PBEsol": 20.0}, {"member": "a charge of 0", "r²SCAN": 8.53, "HSE06": 8.64, "PBEsol": 8.93}, {"member": "a charge of −1", "r²SCAN": 9.02, "HSE06": 9.22, "PBEsol": 9.41}], "agreement": {"all methods": {"on_each_member's_sign": {"agree": 3, "disagree": 0}, "on_each_pair's_order": {"agree": 3, "disagree": 0}}, "HSE06 against r²SCAN": {"on_each_member's_sign": {"agree": 3, "disagree": 0}, "on_each_pair's_order": {"agree": 3, "disagree": 0}, "mean_difference": 0.27, "mean_absolute_difference_as_percent_of_the_mean_size": 2.3, "mean_absolute_difference_in_changes_between_members_as_percent_of_their_mean_size": 4.1}, "PBEsol against r²SCAN": {"on_each_member's_sign": {"agree": 3, "disagree": 0}, "on_each_pair's_order": {"agree": 3, "disagree": 0}, "mean_difference": 0.897, "mean_absolute_difference_as_percent_of_the_mean_size": 7.5, "mean_absolute_difference_in_changes_between_members_as_percent_of_their_mean_size": 15.8}}}, {"quantity": "the fall in the conductivity, as a mean over directions, at 300 K with 1e20 defects per cm³, in per cent", "methods_and_checks": ["Each value is from VASP's force constants in that method, our T-matrix for one defect, and phono3py's Boltzmann equation, with our own sum over the three lowest branches. HSE06 and PBEsol take part of their force constants from r²SCAN, so the three aren't independent. Scattering by free carriers is left out, and for dopants that give them the measured added resistivity is typically four times r²SCAN's. For other impurities r²SCAN's is typically off by a factor of 1.6, either way. Both missed our pass mark of 1.5. Defects nearly always lower the conductivity, so the tally of signs says little here."], "members": [{"member": "a charge of +5", "note": "In r²SCAN the guest has moved 1.3 Å off the site of the O that it replaces, so it isn't a plain substitution, and is more like an interstitial beside a vacancy.", "r²SCAN": 41.2, "HSE06": 40.6, "PBEsol": 41.9}, {"member": "a charge of 0", "r²SCAN": 24.9, "HSE06": 24.1, "PBEsol": 24.3}, {"member": "a charge of −1", "r²SCAN": 25.9, "HSE06": 25.3, "PBEsol": 25.3}], "agreement": {"margin": 1.0, "all methods": {"on_each_member's_sign": {"agree": 3, "disagree": 0}, "on_each_pair's_order": {"agree": 2, "disagree": 0, "too_close_to_tell": 1}}, "HSE06 against r²SCAN": {"on_each_member's_sign": {"agree": 3, "disagree": 0}, "on_each_pair's_order": {"agree": 2, "disagree": 0, "too_close_to_tell": 1}, "mean_difference": -0.667, "mean_absolute_difference_as_percent_of_the_mean_size": 2.2, "mean_absolute_difference_in_changes_between_members_as_percent_of_their_mean_size": 1.2}, "PBEsol against r²SCAN": {"on_each_member's_sign": {"agree": 3, "disagree": 0}, "on_each_pair's_order": {"agree": 2, "disagree": 0, "too_close_to_tell": 1}, "mean_difference": -0.167, "mean_absolute_difference_as_percent_of_the_mean_size": 2.1, "mean_absolute_difference_in_changes_between_members_as_percent_of_their_mean_size": 8.0}}}, {"quantity": "the guest's mean stiffness against being moved alone, as a change in per cent from that of the atom that it replaces", "methods_and_checks": ["Each value is from VASP's force constants in that method, our T-matrix for one defect, and phono3py's Boltzmann equation, with our own sum over the three lowest branches. HSE06 and PBEsol take part of their force constants from r²SCAN, so the three aren't independent. Scattering by free carriers is left out, and for dopants that give them the measured added resistivity is typically four times r²SCAN's. For other impurities r²SCAN's is typically off by a factor of 1.6, either way. Both missed our pass mark of 1.5."], "members": [{"member": "a charge of +5", "note": "In r²SCAN the guest has moved 1.3 Å off the site of the O that it replaces, so it isn't a plain substitution, and is more like an interstitial beside a vacancy.", "r²SCAN": 67.0, "HSE06": 75.0, "PBEsol": 64.0}, {"member": "a charge of 0", "r²SCAN": 34.0, "HSE06": 33.0, "PBEsol": 33.0}, {"member": "a charge of −1", "r²SCAN": 64.0, "HSE06": 62.0, "PBEsol": 62.0}], "agreement": {"margin": 2.0, "all methods": {"on_each_member's_sign": {"agree": 3, "disagree": 0}, "on_each_pair's_order": {"agree": 2, "disagree": 0, "too_close_to_tell": 1}}, "HSE06 against r²SCAN": {"on_each_member's_sign": {"agree": 3, "disagree": 0}, "on_each_pair's_order": {"agree": 3, "disagree": 0}, "mean_difference": 1.67, "mean_absolute_difference_as_percent_of_the_mean_size": 6.7, "mean_absolute_difference_in_changes_between_members_as_percent_of_their_mean_size": 30.3}, "PBEsol against r²SCAN": {"on_each_member's_sign": {"agree": 3, "disagree": 0}, "on_each_pair's_order": {"agree": 2, "disagree": 0, "too_close_to_tell": 1}, "mean_difference": -2.0, "mean_absolute_difference_as_percent_of_the_mean_size": 3.6, "mean_absolute_difference_in_changes_between_members_as_percent_of_their_mean_size": 6.1}}}]}